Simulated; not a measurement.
{"formula": "Ca2Cu4ZnGe3", "space_group": "P-4m2", "property": "optical response and colour of a metal", "method": {"name": "r²SCAN", "program": "dft", "known_error": "In our tests on 21 metals, its reflectance near 633 nm missed the measured one by 4 percentage points in the median, but by 19 to 28 in copper, TiN and AuAl₂, and in an earlier test by 38 in VN."}, "notes": ["The spectrum is that of independent particles, without local fields or spin–orbit coupling. The free electrons' damping isn't calculated, but taken as 0.1 eV. The transitions between bands are smeared by 0.1 eV, and their lifetimes, which would smooth peaks and dips, are left out.", "A reflectance is a flat surface's at normal incidence, and the colour is that of its mirror reflection in daylight. They and ε are means over polarisations. The film is free-standing and has that mean ε, and the sunlight is AM1.5G. The sphere is far smaller than the wavelength, and a value for a range is a mean over photon energy. The dip is the lowest clear local minimum from 390 to 750 nm, and its place is only rough.", "r²SCAN puts the filled d bands of Cu too high, so any transitions from them begin too low, in a true metal by some tenths of an eV.", "The lowest plasmon is taken as the first energy at which ε₁ rises through zero with an ε₂ under 2, or under 5 if that zero is sharp. The strongest peak of energy loss can lie far higher. Over 8 eV ε₁ often grazes zero, so the plasmon can be many eV wide, and another zero could have counted. Its energy hasn't been tested against measurement."], "values": {"unscreened_plasma_energy_of_free_electrons_eV": 5.43, "least_unscreened_plasma_energy_over_polarisations_eV": 5.04, "polarisation_of_plasmon_and_onset": "across c", "lowest_plasmon_eV": 14.14, "interband_onset_eV": null, "reflectance_percent": {"450 nm": 50, "550 nm": 58, "633 nm": 65, "650 nm": 66}, "permittivity_at_633_nm": {"ε1": -9.2, "ε2": 11}, "dip_in_reflectance": {"wavelength_nm": 400, "reflectance_percent": 36}, "interband_ε2": {"0.5 eV": 86, "0.75 eV": 35, "1 eV": 26, "1.25 eV": 21, "1.5 eV": 16, "2 eV": 10, "3 eV": 7.0, "5 eV": 7.3}, "plasmonic_quality_−ε1/ε2_at_633_nm": 0.81, "colour_CIELAB": {"L*": 81, "a*": 0, "b*": 9, "C*": 9}, "sunlight_absorbed_by_an_opaque_piece_percent": 34, "daylight_through_a_10_nm_film_percent": 38, "width_of_hyperbolic_range_eV": 0.0, "absorption_of_a_small_sphere_in_water_um2_per_um3": {"400 to 700 nm": 28, "700 to 1350 nm": 5.3}, "mean_interband_ε2_from_800_to_2500_nm": 31}, "structure": {"cell": {"a": 4.116, "c": 10.084}, "sites": [["Ca", "2g", 0, 0.5, 0.2451], ["Cu", "1a", 0, 0, 0], ["Cu", "1b", 0.5, 0.5, 0], ["Cu", "2g", 0, 0.5, 0.6324], ["Zn", "1c", 0.5, 0.5, 0.5], ["Ge", "1d", 0, 0, 0.5], ["Ge", "2g", 0, 0.5, 0.8687]], "relaxed_in": "r²SCAN", "starting_structure": "a calculated one from the Alexandria database"}, "ground_state": {"method": "r²SCAN", "program": "dft", "energy_above_hull_meV_per_atom": 34, "magnetic_order": "none"}, "notes_on_the_results": {"notes": ["The free electrons' plasma energy is 5.43 eV (5.6 across c and 5.0 along c). The plasmon is given for light polarised across c, where the crystal conducts best. With the transitions between bands, the lowest plasmon lies at 14.14 eV, where that polarisation's ε₁ rises through zero and ε₂, with the free electrons' part, is 0.58. By axis, the lowest plasmons are: none under 8 eV across c and 2.94 eV along c.", "Up to 8 eV, the mean ε₂ of the transitions between bands has a local peak of 9.7 at 4.3 eV. For light polarised across c, the ε₂ of the transitions between bands is already over 1 at 0.3 eV, the lowest energy that is looked at, so no onset is given. A clear window, in which it stays under 1 just above the plasmon, is looked for only where the plasmon lies under 5 eV.", "At 633 nm, by axis, ε is −6.2 + 12i across c and −15 + 9.4i along c. Depending on the polarisation, it reflects 58% across c and 78% along c, a contrast of 20 points.", "Between 0.5 and 5 eV, a small sphere of it in water absorbs with its most prominent peak at 2.77 eV, where its cross-section for each volume is 50 μm² per μm³ and ε is −2.8 + 3.1i. By 5 eV that cross-section has risen further, to 72. The sphere's plasmon needs ε₁ near −3.5 and a small ε₂.", "From 2.95 eV to 4.33 eV, ε₁ is negative for one polarisation and positive for another. But to count as hyperbolic it has to be larger in size than ε₂ in both, and no such range is 0.05 eV wide. Within that stretch it comes nearest at 2.98 eV, where ε is −1.6 + 9.0i across c and 0.62 + 3.4i along c."]}, "run_times": {"this_property": ["r²SCAN single point with independent-particle optics (10 atoms, 384 k-points, 192-point k-mesh for the optics, 139 bands, k·p interpolation between the k-points): 1.9 min on 4 vCPUs (AMD EPYC)."]}}